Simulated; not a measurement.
{"material": "amorphous C₅₄B₄₆ at 2.838 g/cm³", "family": "covalent amorphous films", "design": {"base": "B", "second": "C", "second_percent": 54, "third": null, "third_percent": 0, "fourth": null, "fourth_percent": 0, "packing": 96}, "nominal_atomic_percent": {"B": 46.0, "C": 54.0}, "method": "Learned potentials (NEPs) cooled 6 melts of about 100 atoms (starting temperature 3800 to 4300 K) at 9 to 140 K/ps, at the design's density. Of several coolings of each, the amorphous one of lowest energy was annealed by the learned potential PET-MAD. The amorphous ones were 6 from NEP89. r²SCAN+rVV10 then relaxed each glass's atoms at 0 K. Springs hindered gas molecules from forming while it was hot, and where there is Si they also hinder any O from bonding to C or H. The density is an input. So fast a quench leaves far more dangling bonds than a real film has, and the composition may really crystallise or unmix. VASP then calculated the cells in r²SCAN+rVV10 at one k-point, without spin. A cell counts as relaxed if no force is over 0.15 eV/Å. A learned potential proposes how the ions follow a strain or a field, and directions in which it slides are pinned. That can leave one cell's modulus a fifth too high. The moduli are Voigt's averages, an upper bound. Neighbours are counted within 0.4 Å of the sum of their covalent radii but not across four-membered rings, and their means are over the atoms other than hydrogen. The mean bond length averages each kind of bond's median, and leaves out bonds to hydrogen. The formation energy is from the elements' crystals and molecules, whose runs had their own cutoff and k-meshes, with no correction. The electrons' responses are plain r²SCAN's. The spectrum is of independent electrons on a finer mesh, with the empty bands raised by HSE06's shift. The index is at 633 nm, from ε∞ in a finite field, with that spectrum's dispersion. A defect's absorption can pull a cell's index below √ε∞.", "check_against_measurements": {"summary": "Against measurements on deposited films, at their measured densities, this method's mean error, and its root-mean-square error in a change, were: Young's modulus 15% high and 31% (9 cases, and 4 with no value); index 31% high and 76% (10 cases, and 7 with no value); dielectric constant κ 4% low and 23% (13 cases, and 1 with no value). Over amorphous materials of all sorts, they were 1% high and 2% for 50 bond lengths, and 1% high and 13% for 53 coordination numbers. The index did no better than predicting no change. No formation energy or thermal conductivity was compared.", "properties": {"Young's modulus": {"bar": "missed, with an error in a change of 31%, against a bar of 22% and 143% for predicting no change", "least_change_taken_as_resolved": "37%"}, "dielectric constant κ": {"bar": "missed, with an error in a change of 23%, against a bar of 15% and 40% for predicting no change", "least_change_taken_as_resolved": "27%"}, "mean bond length": {"bar": "missed, with an error in a change of 2.7% among films, against a bar of 2% and 22% for predicting no change", "least_change_taken_as_resolved": "4%"}, "mean coordination number": {"bar": "missed, with an error in a change of 13% (15% among films), against a bar of 10% and 69% for predicting no change", "least_change_taken_as_resolved": "17%"}}, "failed": {"refractive index": "an error in a change of 76%, against a bar of 3.5% and 18% for predicting no change"}}, "density_g_per_cm3": {"mean": 2.838, "standard_error": 0.0, "cells": 5}, "mean_coordination": {"mean": 4.296, "standard_error": 0.055, "cells": 5}, "mean_bond_length_angstrom": {"mean": 1.619, "standard_error": 0.004, "cells": 5}, "formation_energy_ev_per_atom": {"mean": 0.427, "standard_error": 0.009, "cells": 5}, "pressure_gpa": {"mean": 13.449, "standard_error": 1.315, "cells": 5}, "neighbours": {"B": {"B": {"number": 1.704, "median_distance_angstrom": 1.808}, "C": {"number": 2.839, "median_distance_angstrom": 1.598}}, "C": {"B": {"number": 2.419, "median_distance_angstrom": 1.598}, "C": {"number": 1.667, "median_distance_angstrom": 1.518}}}, "notes_on_the_results": {"remarks": ["Cell 1 gave no relaxation. The relaxation stalled.", "Cell 2 gave no response to a field. The electrons didn't reach self-consistency.", "Cell 2 gave no elastic constants. The learned potential, which proposes the ions' moves, kept sliding into other minima.", "Cell 3 gave no elastic constants. The learned potential, which proposes the ions' moves, kept sliding into other minima.", "Cell 3 gave no response to a field. Its ε∞ was very uneven or far too large, as a level in the gap can make it, and is left out.", "Cell 4 gave no response to a field. Its ε∞ was very uneven or far too large, as a level in the gap can make it, and is left out.", "Cell 6 gave no elastic constants. The learned potential, which proposes the ions' moves, kept sliding into other minima.", "HSE06's highest filled and lowest empty levels at Γ, which may be a defect's, lie 0.84, 0.80, 0.74 eV apart in the cells. It puts the six levels on each side of the gap 0.60 eV further apart, on average, than r²SCAN does."]}, "run_times": ["melt and quenches on learned NEPs in LAMMPS, and an anneal on PET-MAD-S 1.6, 6 runs (100 atoms): 4,880 to 7,063 s each on 4 vCPUs (AMD EPYC).", "r²SCAN+rVV10 relaxation in VASP, 6 runs (100 atoms): 437 to 1,464 s each on 16 vCPUs (AMD EPYC).", "r²SCAN response to a field in VASP, with no result: 3,375 s on 16 vCPUs (AMD EPYC).", "r²SCAN+rVV10 elastic constants in VASP, with no result, 3 runs: 273 to 906 s each on 16 vCPUs (AMD EPYC, Intel Xeon).", "HSE06 levels in VASP, 3 runs (100 atoms): 42 to 52 s each on 16 vCPUs (AMD EPYC, Intel Xeon).", "r²SCAN optical spectrum in VASP, 3 runs (100 atoms): 200 to 290 s each on 16 vCPUs (AMD EPYC).", "r²SCAN response to a field in VASP, 2 runs (100 atoms): 788 to 809 s each on 16 vCPUs (AMD EPYC).", "r²SCAN+rVV10 force constants in VASP, with no result: 191 s on 16 vCPUs (AMD EPYC).", "r²SCAN+rVV10 force constants in VASP (100 atoms): 616 s on 16 vCPUs (AMD EPYC).", "r²SCAN+rVV10 elastic constants in VASP, 2 runs (100 atoms): 651 to 965 s each on 16 vCPUs (AMD EPYC, Intel Xeon)."]}